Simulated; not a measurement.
{"formula": "Cs4NaPa3Se8", "space_group": "R-3m", "property": "Bader charges", "method": {"name": "r²SCAN+rVV10, with Bader's analysis of the density", "program": "our DFT code", "known_error": "In our tests on over 100 crystals, our DFT code's and VASP's mean charges of an element differed by 0.01 e in the median, and by about 0.3 e at most, in perchlorates, where our DFT code's match a calculation with all the electrons."}, "notes": ["A Bader charge is not an oxidation state: in a salt it's usually smaller, and in an alloy it also counts how the atoms share the space.", "Our own script averages the atoms' charges, and gives any maximum of the density on a bond between two like atoms of a non-metal or metalloid to those atoms.", "The values leave out spin–orbit coupling.", "The remaining notes are on the crystal's structure and ground state.", "Few compounds of Pa have been made, so a missing competing phase is likelier than usual.", "A partly filled 5f shell has several states in r²SCAN, and a calculation can end in one that is up to 0.1 eV per atom above the lowest, with another gap and another ranking of the magnetic orders.", "r²SCAN puts the filled 5f levels of protactinium too high and the empty ones too low, so the real gap may be much wider than r²SCAN's.", "r²SCAN+rVV10 can choose the wrong magnetic order, or give one to a crystal that really has none."], "caution": "The crystal's structure or ground state is in some doubt; see the notes after the results.", "structure": {"cell": {"a": 8.609, "c": 24.966}, "sites": [["Cs", "3a", 0, 0, 0], ["Cs", "9e", 0.5, 0, 0], ["Na", "3b", 0, 0, 0.5], ["Pa", "9d", 0.5, 0, 0.5], ["Se", "6c", 0, 0, 0.2305], ["Se", "18h", 0.1594, 0.8406, 0.104]], "relaxed_in": "r²SCAN+rVV10", "starting_structure": "a calculated one from the Alexandria database"}, "values": {"mean_charges_e": {"Cs": 0.77, "Na": 0.86, "Pa": 2.05, "Se": -1.26}, "mean_basin_volumes_Å3": {"Cs": 37.8, "Na": 9.7, "Pa": 22.5, "Se": 38.2}}, "ground_state": {"method": "r²SCAN+rVV10", "program": "our DFT code", "energy_above_hull_meV_per_atom": 6, "magnetic_order": "antiferromagnetic"}, "notes_on_the_results": {"notes": ["The remaining notes are on the crystal's structure and ground state.", "The ground state's moments on protactinium are the spins alone, without the orbital moments that spin–orbit coupling brings. The real moments on protactinium, and their order, may be quite different, or they may vanish.", "In its magnetic order, a distortion strains the crystal by up to 0.5% and shifts atoms by up to 0.05 Å, which is averaged out in the structure that is given.", "The ground state's band edges weren't searched for again with spin–orbit coupling, so its gap with that may be too wide."]}, "run_times": {"this_property": ["Our DFT code, r²SCAN+rVV10 single point with Bader charges (32 atoms, 224 k-points, spin-polarised): 1.9 h on 16 vCPUs (Intel Xeon)."]}}